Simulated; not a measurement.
{"material": "YGa₂ on c-BN(001)", "family": "contacts to nitride semiconductors", "design": {"semiconductor": "c-BN", "face": "(001)", "contact": "YGa2"}, "name": "YGa₂ on c-BN(001)", "semiconductor": "c-BN", "semiconductor_face": "(001)", "contact": "YGa2", "contact_structure": "relaxed from COD 1523117", "contact_space_group": "P6/mmm", "spin": "none, so any magnetic order is left out", "terminating_element": null, "segregated_element": null, "method": "Periodic cells of alternating semiconductor and contact, each with two interfaces and its own orientation of the contact, which takes the strain. The learned potential PET-MAD chose each cell's endings and arrangement. Our DFT code then relaxed all but the semiconductor's middle in r²SCAN (PAW, 480 eV). A barrier joins r²SCAN's Fermi level to the bulk's HSE06 band edges through the electrostatic potential in that middle, with spin–orbit coupling in the valence edge. It and the interface energy are means of the cell's two interfaces. The interface energy is against the bulk semiconductor and the strained contact, whose strain energy is the learned potential's, at the chemical potentials given, which are in the middle of any range that is left free, and against the pure element for any added atoms. That with no reservoir has each cell at the potentials that favour it least, of those that the two crystals allow. A relaxation has settled once its forces are under 0.12 eV/Å and the next step promises under 0.03 eV, or once they are under 0.35 eV/Å and two steps have gained under 0.03 eV.", "check_against_measurements": {"summary": "This method failed its comparison with measurements on such contacts. Against published electron barriers of 13 contacts on GaN and AlN, it was 1.16 eV off (root mean square), though studies of n-type and p-type layers differ by more than that among themselves. Within one study, the difference between two contacts was 1.00 eV off, which is worse than the 0.42 eV of predicting none. AlGaN₂, BN, most compounds and interface energies are unchecked. That comparison came before the search was made to favour stoichiometric faces, and a rerun of most of its cases was still worse than predicting none. The calculated gaps of GaN and AlN are 3.15 and 5.61 eV, against a measured 3.43 (Liu et al., MRS Proceedings) and 6.02 (Physical Review B 82, 075208, 2010). So these values are this method's, and aren't known to be a real contact's.", "properties": {}}, "notes": ["with one cell, the barrier is that of the arrangement found, and another search could give a different one", "every interface is clean and at 0 K; the search lets the outer 3 to 4 Å of each crystal mix, which for a reactive metal can take up most or all of the contact, as that may be only 11 Å thick", "the search is short and can miss the lowest arrangement, and the barriers have no image lowering or band bending", "the k-mesh is shifted to leave out the zone's centre, so states at a band's very edge aren't sampled; a negative barrier means that the Fermi level lies in the band, and its size is rough", "VASP supplied the band edges' small steps from the k-mesh to the true extrema, and the spin–orbit shift", "in choosing the cells, any more or less N than a stoichiometric face has was priced at whichever end of the semiconductor's range of chemical potentials favours it least"], "electron_barrier_eV": 2.75, "hole_barrier_eV": 3.04, "hse06_band_gap_eV": 5.78, "interface_energy_J_per_m2": 4.06, "interface_energy_with_no_reservoir_J_per_m2": 4.96, "values_are": "means over the cells", "cells_without_a_result": 0, "barrier_standard_error_eV": 0.27, "barrier_standard_error_is": "from the 0.27 eV by which such a contact's cells usually scatter", "chemical_potentials_against_the_elements_eV": {"B": -1.32, "N": -1.32, "Y": -1.18, "Ga": -0.59}, "cells": [{"contact_face": "(10-10)", "contact_strains_percent": [-2.4, -3.2], "area_angstrom2": 32.6, "formula": "B45Ga12N46Y8", "electron_barrier_eV": 2.75, "hole_barrier_eV": 3.04, "interface_energy_J_per_m2": 4.06, "rough_electron_barriers_at_the_semiconductors_upper_and_lower_faces_from_the_field_in_its_middle_eV": [3.0, 2.5], "k_mesh": [6, 6, 1], "largest_force_eV_per_angstrom": 0.099, "relaxation_settled": true, "thickest_mixed_layer_angstrom": 0.0, "contact_atoms": 20, "contact_atoms_over_3.6_angstrom_from_the_semiconductors": 13, "structure_from_the_learned_potential": {"lattice_angstrom": [[2.555, 5.11, 0.0], [-5.11, 2.555, 0.0], [0.842, -0.211, 30.997]], "species": ["Ga", "Ga", "Ga", "Ga", "Y", "Y", "N", "N", "N", "B", "B", "B", "B", "B", "N", "N", "N", "N", "N", "B", "B", "B", "B", "B", "N", "N", "N", "N", "N", "B", "B", "B", "B", "B", "N", "N", "N", "N", "N", "B", "B", "B", "B", "B", "N", "N", "N", "N", "N", "B", "B", "B", "B", "B", "N", "N", "N", "N", "N", "B", "B", "B", "B", "B", "N", "N", "N", "N", "N", "B", "B", "B", "B", "B", "N", "N", "N", "N", "N", "B", "B", "B", "B", "B", "N", "N", "N", "N", "N", "B", "B", "B", "B", "B", "N", "N", "N", "Y", "Y", "Ga", "Ga", "Ga", "Ga", "Y", "Y", "Ga", "Ga", "Ga", "Ga", "Y", "Y"], "cartesian_positions_angstrom": [[-2.972, 5.411, -12.447], [-1.658, 1.536, -12.411], [-2.147, 3.566, -11.159], [1.34, 4.647, -10.996], [-1.038, 6.269, -9.936], [0.172, 1.935, -9.864], [-3.884, 2.753, -8.198], [-1.257, 2.364, -8.149], [-1.281, 5.104, -8.066], [-2.558, 2.596, -7.399], [-4.81, 2.61, -7.145], [-0.321, 2.5, -7.105], [-2.3, 5.123, -7.095], [-0.284, 5.097, -7.073], [-2.597, 6.427, -6.387], [0.009, 3.8, -6.355], [-2.572, 3.851, -6.32], [-0.004, 6.374, -6.321], [-0.005, 1.271, -6.295], [1.271, 3.837, -5.413], [-3.827, 3.846, -5.379], [-1.307, 1.258, -5.383], [-1.257, 6.399, -5.369], [-1.316, 3.823, -5.361], [-1.283, 5.109, -4.51], [-3.833, 2.559, -4.509], [-1.288, 2.546, -4.509], [1.265, 5.101, -4.515], [-3.827, 5.121, -4.518], [-0.002, 5.107, -3.593], [-2.56, 2.554, -3.591], [-2.558, 5.117, -3.593], [-0.008, -0.002, -3.6], [-0.002, 2.557, -3.601], [0.0, 6.387, -2.71], [-2.555, 3.832, -2.71], [-2.555, 6.387, -2.71], [0.0, 1.278, -2.71], [0.0, 3.832, -2.71], [1.278, 3.832, -1.807], [-1.278, 1.278, -1.807], [-1.278, 3.832, -1.807], [-1.278, 6.387, -1.807], [-3.832, 3.832, -1.807], [1.278, 5.11, -0.903], [-1.278, 2.555, -0.903], [-1.278, 5.11, -0.903], [-3.832, 2.555, -0.903], [-3.832, 5.11, -0.903], [-2.555, 5.11, 0.0], [0.0, 0.0, 0.0], [0.0, 2.555, 0.0], [0.0, 5.11, 0.0], [-2.555, 2.555, 0.0], [-2.555, 6.387, 0.903], [0.0, 1.278, 0.903], [0.0, 3.832, 0.903], [0.0, 6.387, 0.903], [-2.555, 3.832, 0.903], [-1.278, 3.832, 1.807], [-1.278, 6.387, 1.807], [-3.832, 3.832, 1.807], [1.278, 3.832, 1.807], [-1.278, 1.278, 1.807], [-1.278, 5.11, 2.71], [-3.832, 2.555, 2.71], [-3.832, 5.11, 2.71], [1.278, 5.11, 2.71], [-1.278, 2.555, 2.71], [0.002, 2.552, 3.602], [0.004, 5.12, 3.608], [-2.561, 2.557, 3.618], [-2.558, 5.095, 3.604], [0.007, 0.003, 3.599], [-2.55, 6.374, 4.487], [-0.007, 3.836, 4.502], [0.002, 1.279, 4.51], [-2.551, 1.286, 4.526], [-2.575, 3.824, 4.531], [1.296, 3.829, 5.359], [-1.314, 3.858, 5.401], [-1.278, 6.37, 5.409], [-1.248, 1.283, 5.415], [-3.858, 3.829, 5.446], [1.317, 5.103, 6.259], [-1.309, 5.107, 6.305], [-3.843, 2.533, 6.343], [1.239, 2.561, 6.361], [-1.253, 2.555, 6.359], [-0.004, 3.065, 7.01], [-2.567, 7.366, 7.092], [0.003, 5.025, 7.146], [-2.506, 2.49, 7.338], [-2.573, 5.063, 7.418], [0.103, 6.161, 8.146], [-2.596, 3.762, 8.18], [-2.667, 6.468, 8.183], [0.619, 4.339, 9.512], [-3.368, 2.409, 9.729], [-0.468, 1.538, 10.983], [-2.2, 5.132, 11.161], [-2.782, 7.16, 12.35], [-1.504, 3.204, 12.392], [-4.001, 4.549, 13.682], [-0.195, 5.81, 13.602], [-1.453, 3.254, 14.852], [-2.739, 7.113, 14.812], [-2.109, 5.193, 16.1], [-0.826, 1.336, 16.139], [0.454, 3.902, 17.309], [-3.385, 2.624, 17.327]]}, "structure_relaxed_in_r2scan": {"lattice_angstrom": [[2.555, 5.11, 0.0], [-5.11, 2.555, 0.0], [0.454, -0.297, 30.938]], "species": ["Ga", "Ga", "Ga", "Ga", "Y", "Y", "N", "N", "N", "B", "B", "B", "B", "B", "N", "N", "N", "N", "N", "B", "B", "B", "B", "B", "N", "N", "N", "N", "N", "B", "B", "B", "B", "B", "N", "N", "N", "N", "N", "B", "B", "B", "B", "B", "N", "N", "N", "N", "N", "B", "B", "B", "B", "B", "N", "N", "N", "N", "N", "B", "B", "B", "B", "B", "N", "N", "N", "N", "N", "B", "B", "B", "B", "B", "N", "N", "N", "N", "N", "B", "B", "B", "B", "B", "N", "N", "N", "N", "N", "B", "B", "B", "B", "B", "N", "N", "N", "Y", "Y", "Ga", "Ga", "Ga", "Ga", "Y", "Y", "Ga", "Ga", "Ga", "Ga", "Y", "Y"], "cartesian_positions_angstrom": [[-2.565, 5.485, -12.268], [-1.315, 1.534, -12.254], [-1.835, 3.568, -11.06], [1.665, 4.672, -10.854], [-0.695, 6.287, -9.818], [0.491, 1.962, -9.67], [-3.833, 2.732, -8.162], [-1.222, 2.329, -8.157], [-1.317, 5.093, -8.088], [-2.509, 2.58, -7.383], [-4.791, 2.605, -7.129], [-0.143, 2.504, -7.195], [-2.438, 5.106, -7.183], [-0.32, 5.09, -7.095], [-2.577, 6.424, -6.365], [-0.008, 3.819, -6.343], [-2.544, 3.842, -6.313], [-0.003, 6.366, -6.33], [0.014, 1.264, -6.293], [1.269, 3.848, -5.444], [-3.803, 3.841, -5.409], [-1.287, 1.254, -5.424], [-1.264, 6.399, -5.4], [-1.302, 3.82, -5.402], [-1.284, 5.114, -4.511], [-3.827, 2.557, -4.508], [-1.281, 2.546, -4.517], [1.27, 5.103, -4.516], [-3.828, 5.121, -4.524], [-0.002, 5.109, -3.609], [-2.553, 2.552, -3.606], [-2.559, 5.115, -3.61], [-0.003, -0.001, -3.611], [0.0, 2.555, -3.617], [0.0, 6.387, -2.71], [-2.555, 3.832, -2.71], [-2.555, 6.387, -2.71], [0.0, 1.278, -2.71], [0.0, 3.832, -2.71], [1.278, 3.832, -1.807], [-1.278, 1.278, -1.807], [-1.278, 3.832, -1.807], [-1.278, 6.387, -1.807], [-3.832, 3.832, -1.807], [1.278, 5.11, -0.903], [-1.278, 2.555, -0.903], [-1.278, 5.11, -0.903], [-3.832, 2.555, -0.903], [-3.832, 5.11, -0.903], [-2.555, 5.11, 0.0], [0.0, 0.0, 0.0], [0.0, 2.555, 0.0], [0.0, 5.11, 0.0], [-2.555, 2.555, 0.0], [-2.555, 6.387, 0.903], [0.0, 1.278, 0.903], [0.0, 3.832, 0.903], [0.0, 6.387, 0.903], [-2.555, 3.832, 0.903], [-1.278, 3.832, 1.807], [-1.278, 6.387, 1.807], [-3.832, 3.832, 1.807], [1.278, 3.832, 1.807], [-1.278, 1.278, 1.807], [-1.278, 5.11, 2.71], [-3.832, 2.555, 2.71], [-3.832, 5.11, 2.71], [1.278, 5.11, 2.71], [-1.278, 2.555, 2.71], [0.0, 2.557, 3.612], [0.002, 5.118, 3.615], [-2.559, 2.556, 3.623], [-2.557, 5.105, 3.611], [0.004, 0.002, 3.61], [-2.549, 6.377, 4.497], [-0.009, 3.839, 4.505], [0.006, 1.283, 4.513], [-2.548, 1.286, 4.524], [-2.573, 3.831, 4.528], [1.292, 3.831, 5.371], [-1.315, 3.86, 5.42], [-1.275, 6.366, 5.425], [-1.246, 1.289, 5.423], [-3.854, 3.826, 5.46], [1.308, 5.112, 6.264], [-1.3, 5.107, 6.319], [-3.839, 2.529, 6.346], [1.251, 2.563, 6.356], [-1.249, 2.56, 6.355], [0.007, 3.031, 7.022], [-2.568, 7.37, 7.089], [0.0, 5.069, 7.146], [-2.499, 2.511, 7.335], [-2.563, 5.069, 7.424], [0.116, 6.177, 8.162], [-2.597, 3.771, 8.179], [-2.65, 6.479, 8.187], [0.669, 4.344, 9.485], [-3.356, 2.444, 9.73], [-0.389, 1.654, 11.093], [-2.851, 5.073, 11.332], [-2.399, 7.228, 12.411], [-1.96, 3.026, 12.448], [-4.117, 4.508, 14.016], [-0.232, 5.639, 13.849], [-1.617, 3.16, 14.966], [-2.878, 7.004, 14.934], [-2.112, 5.131, 16.223], [-0.815, 1.291, 16.243], [0.375, 3.834, 17.449], [-3.457, 2.56, 17.448]]}}], "notes_on_the_results": {"notes": ["the search could add or remove atoms at the chemical potentials given, as if from a reservoir, and the interface energy includes what that gained; had the two crystals been their only source, with pure elements left over, the same cells would give 4.96 J/m², or less if those elements reacted in turn"]}, "run_times": ["structure search with the learned potential PET-MAD (111 atoms): 764 s on 16 vCPUs (AMD EPYC).", "r²SCAN relaxation in our DFT code (111 atoms): 258 s on 16 vCPUs (Intel Xeon).", "r²SCAN single point in our DFT code (111 atoms): 364 s on 16 vCPUs (Intel Xeon)."]}